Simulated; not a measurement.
{"material": "amorphous Si₇₈Y₂₂ oxynitride with 73% N", "nominal_atomic_percent": {"N": 42.39, "O": 15.68, "Si": 32.71, "Y": 9.23}, "how_its_cells_were_made": "The learned potential PET-MAD-S 1.6 cooled 6 melts of about 99 atoms (starting temperature 3700 to 4000 K) at 81 to 89 K/ps, with its pressure corrected to DFT's, to 45% of their starting temperature, and then to 300 K in a few ps. VASP, in r²SCAN+rVV10 without spin, then relaxed each glass's atoms and volume at 0 K. Springs kept the hot anions from pairing. So fast a quench leaves more disorder than a real glass has, and the composition may really crystallise or unmix.", "cells": 6, "density": {"method": "The volume that VASP's r²SCAN+rVV10 gave after the learned potential's quench.", "known_error": "It was 4% from the measured density (root mean square) in 45 oxide glasses and dense films.", "g_per_cm3": 3.57}, "thermal_conductivity": {"method": "Calculated by the harmonic theory of Allen and Feldman, in r²SCAN+rVV10 without spin, by our plane-wave PAW DFT code. That relaxed each cell's atoms again at its volume, to 0.003 eV/Å, and found its force constants by perturbation theory, at 500 eV and Γ. They were interpolated to 4×4×4 wavevectors, with the long-ranged forces of the Born charges. A mode's diffusivity sums its couplings to the others by the heat flux, and we gave that sum's delta function a Gaussian's standard deviation of 1.6 meV, which is four spacings of the lower half of the modes. The modes have Bose–Einstein statistics, and the structure is frozen at every temperature. Anharmonicity, the long free paths of sound waves, any electrons' heat and a film's interfaces are left out.", "known_error": "It usually reads low, and it failed its check on films. For about 55 bulk oxide glasses at room temperature, it gave a median 0.8 of the measured value, and 0.65 to 1.1 for eight in ten. About a quarter of those were measured as diffusivities, which we multiplied by our own heat capacities. For 19 oxide and nitride films the median was 0.8 too, but that range was 0.5 to 1.6, and it predicted the changes between one laboratory's films no better than assuming none. In–Zn and In–Ga–Zn oxides read 0.45 to 0.75, and no oxide of Hf or Zr could be checked. Other temperatures are nearly unchecked, and the cold values can be much lower still, as Si₃N₄'s was at 100 K.", "numerical_tests": "In tests on three to fourteen oxide cells each, other k-points, a higher cutoff or HSE06 moved the value at 300 K by under 2%. Twice the atoms moved Al₂O₃'s by 2%, and SiO₂'s by −1 ± 8%. VASP's force constants, with our own sum, agreed within 3% in two cells.", "cautions": ["Some of these results are doubtful; see the notes after them."], "at_300_k_w_per_m_k": 0.98, "its_standard_error_over_the_cells": 0.02, "by_cell_at_300_k_w_per_m_k": {"1": 1.04, "2": 0.997, "3": 1.04, "4": 0.925, "5": 0.945, "6": 0.934}, "thermal_diffusivity_at_300_k_mm2_per_s": 0.471, "by_temperature_w_per_m_k": {"100 K": 0.387, "150 K": 0.599, "200 K": 0.763, "250 K": 0.887, "300 K": 0.98, "400 K": 1.11, "500 K": 1.18, "600 K": 1.23}, "notes_on_the_results": {"cautions": ["In cell 1, halving or doubling the Gaussian changes the value at 100 K by 10%."]}}, "minimum_thermal_conductivity": {"method": "Cahill and Pohl's formula, for comparison, with the speeds of sound from Voigt's averages of VASP's r²SCAN+rVV10 elastic constants. For those a learned potential proposed how the ions follow a strain.", "known_error": "For about 75 oxides and nitrides, the value at 300 K was a median 1.0 times the measured one, and 0.7 to 1.6 for eight in ten. Such cells' Young's moduli average about a fifth under the measured ones, so the speeds are probably a tenth low.", "longitudinal_and_transverse_speeds_km_per_s": [7.87, 4.48], "at_300_k_w_per_m_k": 1.4, "at_high_temperature_w_per_m_k": 1.8}, "thermodynamics": {"method": "Our harmonic sums over the same r²SCAN+rVV10 modes of our DFT code, at constant volume.", "known_error": "They weren't checked against measurements. They leave out anharmonicity, expansion, the glass transition and the configurational entropy.", "heat_capacity_j_per_g_k": {"100 K": 0.179, "150 K": 0.303, "200 K": 0.412, "250 K": 0.505, "300 K": 0.582, "400 K": 0.696, "500 K": 0.771, "600 K": 0.82}, "vibrational_entropy_at_300_k_j_per_k_and_mole_of_atoms": 12.9, "zero_point_energy_mev_per_atom": 100.0}, "vibrations": {"method": "Our sums over the same harmonic r²SCAN+rVV10 modes and Allen–Feldman diffusivities of our DFT code, with the cells pooled. A participation ratio is 1 where all atoms share a mode's energy equally.", "known_error": "They weren't checked against measurements. In four cells of various glasses, VASP's wavenumbers agreed within about 5 cm⁻¹ (root mean square). So small a cell describes the lowest band poorly, and overstates a localised mode's participation ratio.", "columns": ["per cent of the modes", "their mean diffusivity in mm²/s", "per cent of the conductivity at 300 K", "their mean participation ratio at Γ", "per cent of the infrared intensity at Γ, by the Born charges of every cell"], "by_wavenumber_per_cm": {"0 to 100": [3.4, 0.911, 10.7, 0.1, 0.5], "100 to 200": [11.2, 0.552, 20.8, 0.24, 2.3], "200 to 300": [12.0, 0.558, 20.8, 0.46, 3.0], "300 to 400": [13.2, 0.516, 19.1, 0.47, 4.3], "400 to 500": [12.1, 0.441, 13.0, 0.44, 7.8], "500 to 600": [8.9, 0.349, 6.4, 0.4, 7.9], "600 to 700": [7.5, 0.262, 3.3, 0.32, 7.0], "700 to 800": [7.7, 0.196, 2.0, 0.26, 14.6], "800 to 900": [8.0, 0.219, 1.8, 0.23, 20.6], "900 to 1000": [6.8, 0.22, 1.2, 0.18, 15.4], "1000 to 1100": [5.6, 0.22, 0.7, 0.14, 10.3], "1100 to 1200": [2.9, 0.159, 0.2, 0.06, 4.6], "1200 to 1300": [0.8, 0.078, 0.0, 0.03, 1.5]}}, "dielectric_response": {"method": "Perturbation theory in r²SCAN+rVV10 by our DFT code, on a shifted 2×2×2 mesh, with the ions' part from the harmonic modes at Γ. One soft mode can dominate that part in a cell, so these are medians over every cell.", "known_error": "These weren't themselves checked against measurements. In 356 oxide cells both constants were a median 2% above those of a method in VASP, whose static constant erred by about 25% against measured oxides. That one was 1.6 to 1.8 times too high for five of nine films with much La or Zr, and only 0.4 to 0.6 of the four highest measured constants, those of Nb₂O₅, SrTa₂O₆, LaLuO₃ and a bismuth borate.", "electronic_dielectric_constant": 4.06, "static_dielectric_constant": 11.3, "mean_born_charges_e": {"N": -2.5, "O": -2.15, "Si": 3.21, "Y": 3.69}}, "run_times": ["r²SCAN+rVV10 relaxation, perturbation theory with a field and Allen–Feldman sums in our DFT code, 6 runs (98 to 100 atoms): 278 to 527 s each on 16 vCPUs (AMD EPYC)."]}